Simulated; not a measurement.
{"formula": "NaSrB5O9", "space_group": "P2_1/c", "property": "Bader charges", "method": {"name": "r²SCAN, with Bader's analysis of the density", "program": "our DFT code", "known_error": "In our tests on over 100 crystals, our DFT code's and VASP's mean charges of an element differed by 0.01 e in the median, and by about 0.3 e at most, in perchlorates, where our DFT code's match a calculation with all the electrons."}, "notes": ["A Bader charge is not an oxidation state: in a salt it's usually smaller, and in an alloy it also counts how the atoms share the space.", "Our own script averages the atoms' charges, and gives any maximum of the density on a bond between two like atoms of a non-metal or metalloid to those atoms.", "The remaining notes are on the crystal's structure and ground state.", "The gap in r²SCAN is typically 20 to 30% too narrow, by our tests."], "structure": {"cell": {"a": 6.491, "b": 13.95, "c": 8.04, "beta": 106.77}, "sites": [["Na", "4e", 0.0345, 0.085, 0.3497], ["Sr", "4e", 0.3989, 0.7287, 0.4399], ["B", "4e", 0.0558, 0.1441, 0.8685], ["B", "4e", 0.0867, 0.2479, 0.6243], ["B", "4e", 0.287, 0.5498, 0.7362], ["B", "4e", 0.3395, 0.1125, 0.7291], ["B", "4e", 0.4061, 0.5572, 0.1626], ["O", "4e", 0.0167, 0.726, 0.7549], ["O", "4e", 0.0119, 0.1715, 0.0311], ["O", "4e", 0.0727, 0.5588, 0.7002], ["O", "4e", 0.2496, 0.1916, 0.6003], ["O", "4e", 0.2698, 0.0208, 0.6449], ["O", "4e", 0.2813, 0.1268, 0.8872], ["O", "4e", 0.3323, 0.6469, 0.1433], ["O", "4e", 0.3719, 0.0393, 0.2921], ["O", "4e", 0.4215, 0.6248, 0.7268]], "relaxed_in": "r²SCAN", "starting_structure": "a calculated one from the Materials Project"}, "values": {"mean_charges_e": {"Na": 0.9, "Sr": 1.69, "B": 2.43, "O": -1.64}, "mean_basin_volumes_Å3": {"Na": 8.8, "Sr": 17.3, "B": 1.4, "O": 15.5}}, "ground_state": {"method": "r²SCAN", "program": "our DFT code", "energy_above_hull_meV_per_atom": 0, "magnetic_order": "none"}, "run_times": {"this_property": ["Our DFT code, r²SCAN single point with Bader charges (64 atoms, 60 k-points): 54 s on 16 vCPUs (AMD EPYC)."]}}